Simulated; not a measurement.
{"formula": "Sr3Sn13", "space_group": "Amm2", "property": "Mössbauer parameters", "of": {"nucleus": "119Sn"}, "method": {"name": "r²SCAN", "program": "dft", "known_error": "In our tests its isomer shifts missed 27 measured ones by 0.12 mm/s on average, and its splittings were typically a quarter off, and too large for tin(II)."}, "notes": ["The parameters are for atoms at rest. Velocities are for the γ ray of 23.87 keV. The splitting has the sign of eQVzz, for the excited level's tabulated quadrupole moment Q of −132 mb (Stone, IAEA, INDC(NDS)-0833, 2021). A site's number counts its element's sites in the structure's order.", "The isomer shift is against CaSnO₃ or SnO₂, from the density at the nucleus by a straight line that is fitted to the measured shifts of 27 sites. How well it ranks similar crystals hasn't been tested.", "Spin–orbit coupling is left out, which can move the gradients at and beside Sn. In our tests it moved some heavy elements' by next to nothing, and Bi's in Bi₂Se₃ by over half.", "Where the asymmetry is near 1, the signs and Vzz's axis say little.", "The remaining notes are on the crystal's structure and ground state.", "r²SCAN puts grey tin, the reference for Sn, about 0.1 eV per atom too far below white tin, the metal (against the real difference in Mehl et al., arXiv:2010.07168). So a metal's formation energy can be about 0.1 eV too high for each Sn atom, as our fit to measured intermetallics also finds, with a wide scatter. That changes its energy above the hull only where elemental Sn is a competing phase."], "values": {"sites": {"Sn1": {"isomer_shift_mm_per_s": 2.44, "quadrupole_splitting_mm_per_s": -0.9, "Vzz_1e21_V_per_m2": 10.7, "asymmetry": 0.25, "Vzz_axis": "along a"}, "Sn2": {"isomer_shift_mm_per_s": 2.88, "quadrupole_splitting_mm_per_s": 0.82, "Vzz_1e21_V_per_m2": -9.94, "asymmetry": 0.03, "Vzz_axis": "along c"}, "Sn3": {"isomer_shift_mm_per_s": 2.72, "quadrupole_splitting_mm_per_s": -0.51, "Vzz_1e21_V_per_m2": 6.02, "asymmetry": 0.41, "Vzz_axis": "along b"}, "Sn4": {"isomer_shift_mm_per_s": 2.55, "quadrupole_splitting_mm_per_s": -0.95, "Vzz_1e21_V_per_m2": 11.1, "asymmetry": 0.46, "Vzz_axis": "at 71° to its shortest bond (to Sn)"}, "Sn5": {"isomer_shift_mm_per_s": 2.43, "quadrupole_splitting_mm_per_s": -0.66, "Vzz_1e21_V_per_m2": 7.65, "asymmetry": 0.52, "Vzz_axis": "along a"}, "Sn6": {"isomer_shift_mm_per_s": 2.6, "quadrupole_splitting_mm_per_s": -0.37, "Vzz_1e21_V_per_m2": 3.99, "asymmetry": 0.92, "Vzz_axis": "at 26° to its shortest bond (to Sn)"}, "Sn7": {"isomer_shift_mm_per_s": 2.69, "quadrupole_splitting_mm_per_s": -0.72, "Vzz_1e21_V_per_m2": 7.85, "asymmetry": 0.83, "Vzz_axis": "at 83° to its shortest bond (to Sn)"}}, "mean_isomer_shift_mm_per_s": 2.61}, "structure": {"cell": {"a": 11.2, "b": 6.924, "c": 12.212}, "sites": [["Sr", "2a", 0, 0, 0], ["Sr", "4c", 0.2299, 0, 0.3401], ["Sn", "2a", 0, 0, 0.529], ["Sn", "2b", 0.5, 0, 0.1169], ["Sn", "2b", 0.5, 0, 0.5186], ["Sn", "4c", 0.2548, 0, 0.8209], ["Sn", "4d", 0, 0.2172, 0.7396], ["Sn", "4e", 0.5, 0.2244, 0.8175], ["Sn", "8f", 0.2582, 0.2227, 0.6004]], "relaxed_in": "r²SCAN", "starting_structure": "a calculated one from the Alexandria database"}, "ground_state": {"method": "r²SCAN", "program": "dft", "energy_above_hull_meV_per_atom": 116, "magnetic_order": "none"}, "notes_on_the_results": {"notes": ["At Sn3, a coarser mesh of k-points changes the quadrupole splitting by 0.03 mm/s.", "At Sn6, a coarser mesh of k-points changes the quadrupole splitting by 0.03 mm/s.", "By Löwdin's projections, Sn1's valence shell holds 1.47 s and 2.57 p electrons, of which the p orbital along the axis of Vzz holds 0.79 electrons, and the two across it 0.89 each on average; Sn2's valence shell holds 1.69 s and 2.33 p electrons, of which the p orbital along the axis of Vzz holds 0.86 electrons, and the two across it 0.74 each on average; Sn4's valence shell holds 1.53 s and 2.48 p electrons, of which the p orbital along the axis of Vzz holds 0.72 electrons, and the two across it 0.88 each on average. These counts move charge from anions to cations, so they compare only between sites with like neighbours, and to about 0.03 electron. In our tests an imbalance of under 0.2 electron followed the gradient poorly. In a few test crystals an s electron was worth about +3.6 mm/s of shift, and a p electron −0.4."]}, "run_times": {"this_property": ["r²SCAN single point with electric field gradients, 2 runs (16 atoms): 17 s (180 k-points) and 39 s (480 k-points) on 16 vCPUs (AMD EPYC).", "r²SCAN single point (16 atoms, 180 k-points): 28 s on 16 vCPUs (AMD EPYC).", "Together these used 22 vCPU-minutes."]}}